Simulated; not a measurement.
{"series": "Loss of SMe2 from Ga(SMe2)Z3 as a neutral molecule, in the gas", "what_changes": "the ligand Z, which stays", "about": "These values are gathered from the members' own records, and the series may have further members that aren't given here. A pair of members is compared in the methods that have both. The methods disagree on it if two put it in opposite orders, each by more than any stated margin, and it's otherwise too close to tell if one is within that margin. Signs are counted likewise. A percentage is null where the mean size is within the margin. Agreement between methods doesn't show that they're right.", "quantities": [{"quantity": "the reaction's enthalpy at 298 K, in kJ/mol", "methods_and_checks": ["Single points, in Gaussian bases, on PBE0-D3(BJ) structures, with shared vibrational and spin–orbit terms. CCSD(T) is in a triple-zeta basis, with MP2's correction to quadruple zeta. A member may never have been made. The check that follows covers only the members that are marked as within it. On 25 measured binding enthalpies of neutral ligands (mostly CO on transition metals, and amines and ethers on group 13), ωB97M-V is off by a mean of 13 kJ/mol (12%), and misses the marks that were set beforehand."], "members": [{"member": "GaH3(SMe2) (Z = H)", "note": "It's within the check.", "ωB97M-V": 71.2, "PBE0-D3(BJ)": 78.7, "r²SCAN-D4": 82.6, "ωB97M(2)": 74.5, "CCSD(T)": 74.3}, {"member": "GaMe3(SMe2) (Z = Me)", "note": "It's within the check.", "ωB97M-V": 53.6, "PBE0-D3(BJ)": 57.3, "r²SCAN-D4": 58.7, "ωB97M(2)": 55.8, "CCSD(T)": 56.6}, {"member": "GaEt3(SMe2) (Z = Et)", "note": "It's within the check.", "ωB97M-V": 56.9, "PBE0-D3(BJ)": 59.4, "r²SCAN-D4": 59.3, "ωB97M(2)": 58.2, "CCSD(T)": 59.3}, {"member": "GaF3(SMe2) (Z = F)", "note": "It's within the check.", "ωB97M-V": 126.6, "PBE0-D3(BJ)": 129.6, "r²SCAN-D4": 135.8, "ωB97M(2)": 127.2, "CCSD(T)": 127.4}, {"member": "GaCl3(SMe2) (Z = Cl)", "note": "It's within the check.", "ωB97M-V": 110.0, "PBE0-D3(BJ)": 115.4, "r²SCAN-D4": 115.6, "ωB97M(2)": 111.7, "CCSD(T)": 110.0}, {"member": "GaBr3(SMe2) (Z = Br)", "note": "It's within the check.", "ωB97M-V": 104.7, "PBE0-D3(BJ)": 110.7, "r²SCAN-D4": 108.5, "ωB97M(2)": 107.5, "CCSD(T)": 107.3}], "agreement": {"margin": 4.0, "all methods": {"on_each_member's_sign": {"agree": 6, "disagree": 0}, "on_each_pair's_order": {"agree": 13, "disagree": 0, "too_close_to_tell": 2}}, "PBE0-D3(BJ) against ωB97M-V": {"on_each_member's_sign": {"agree": 6, "disagree": 0}, "on_each_pair's_order": {"agree": 14, "disagree": 0, "too_close_to_tell": 1}, "mean_difference": 4.68, "mean_absolute_difference_as_percent_of_the_mean_size": 5.4, "mean_absolute_difference_in_changes_between_members_as_percent_of_their_mean_size": 6.4}, "r²SCAN-D4 against ωB97M-V": {"on_each_member's_sign": {"agree": 6, "disagree": 0}, "on_each_pair's_order": {"agree": 14, "disagree": 0, "too_close_to_tell": 1}, "mean_difference": 6.25, "mean_absolute_difference_as_percent_of_the_mean_size": 7.2, "mean_absolute_difference_in_changes_between_members_as_percent_of_their_mean_size": 11.1}, "ωB97M(2) against ωB97M-V": {"on_each_member's_sign": {"agree": 6, "disagree": 0}, "on_each_pair's_order": {"agree": 14, "disagree": 0, "too_close_to_tell": 1}, "mean_difference": 1.98, "mean_absolute_difference_as_percent_of_the_mean_size": 2.3, "mean_absolute_difference_in_changes_between_members_as_percent_of_their_mean_size": 3.3}, "CCSD(T) against ωB97M-V": {"on_each_member's_sign": {"agree": 6, "disagree": 0}, "on_each_pair's_order": {"agree": 13, "disagree": 0, "too_close_to_tell": 2}, "mean_difference": 1.98, "mean_absolute_difference_as_percent_of_the_mean_size": 2.3, "mean_absolute_difference_in_changes_between_members_as_percent_of_their_mean_size": 4.0}}}, {"quantity": "the length of the bond that breaks, in Å", "methods_and_checks": ["Relaxed in PBE0-D3(BJ), in the DFT code. On 33 measured gas-phase bond lengths, PBE0-D3(BJ) is off by a mean of 0.009 Å (0.5%), and passes the marks that were set beforehand."], "members": [{"member": "GaH3(SMe2) (Z = H)", "PBE0-D3(BJ)": 2.481}, {"member": "GaMe3(SMe2) (Z = Me)", "PBE0-D3(BJ)": 2.568}, {"member": "GaEt3(SMe2) (Z = Et)", "PBE0-D3(BJ)": 2.595}, {"member": "GaF3(SMe2) (Z = F)", "PBE0-D3(BJ)": 2.39}, {"member": "GaCl3(SMe2) (Z = Cl)", "PBE0-D3(BJ)": 2.408}, {"member": "GaBr3(SMe2) (Z = Br)", "PBE0-D3(BJ)": 2.415}]}]}